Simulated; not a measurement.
{"fragment": "CH3O", "formula": "CH3O", "covered_by": "F*, 12 in the cell, or 10.8 a nm²", "face": "Mo(321)", "about": "Part of a network of reactions for the thermal atomic layer deposition of Mo on itself. The slab was cut from the crystal at rev-vdW-DF2's lattice (a = 3.149 Å), and is 8.2 Å thick, with its lowest 45% of atoms held. It has narrow (110) terraces, between close-packed steps. In rev-vdW-DF2's tests of this slab with Cl, CO and an adatom, a finer k-mesh than the energies' moved an energy of adsorption by up to 0.02 eV (0.9%), a wider cell (where the site was the same) by 0.010 eV (0.5%), and more held layers by 0.007 eV (0.4%), where the percentages are of those energies' mean size.", "method": "Plane-wave PAW DFT in our DFT code. rev-vdW-DF2 made the structures and vibrations, from starts that learned potentials proposed, and r²SCAN+rVV10, optB88-vdW and RPBE are single points on those structures. optB88-vdW is close kin to rev-vdW-DF2, so their agreement shows little. RPBE has no dispersion, so it binds large fragments too weakly, to the slab and to each other. A star marks what is adsorbed. Energies are electronic, with no zero-point energy unless they say so. PET-MAD ran with D3 dispersion. The slab is Mo66, with its lowest 30 atoms held, in a cell of 1.11 nm² by 25 Å, with a dipole correction. Its k-mesh is 2×2 shifted for structures and 3×3 for energies, which are extrapolated from a Gaussian smearing of 0.2 eV. Each energy had a search for lower electronic states. rev-vdW-DF2's also tested for a magnet, and the other methods have spin only where it found one. In a bond or a structure the slab's atoms are marked (s) and the layer's (l), and z is from the slab's highest atom under the layer alone. Atoms count as bonded within 1.22 times the sum of their covalent radii plus 0.1 Å, and hollows of different stacking aren't told apart. Wavenumbers are with the slab held still, so by the reduced mass the stretch of a bond to one of its atoms is too low, by up to about half where that atom is much the lighter. The layer is held still too, so the stretch of a heavy atom's bond to one of its light atoms can be several times too low. The layer's copies are spectators, and whatever the equation names is added to them. Every structure has that same count, which stay whole on the slab but are arranged anew, and its energy is taken against the layer alone, as its own search arranged it, which needn't be the lowest way. What is added can squeeze the spectators into the rest of a small cell, which can cost more than on a wide face at this coverage. Only a metal atom that is added, bare or in a complex, may bond to spectators, and not if one of its ligands is their like. Any other bond to one counts as another species, and so as another step. Whether such a layer would form, or last at a process's temperature, isn't tested here.", "the_layer_alone_in_rev-vdW-DF2": {"copies_by_their_bonds": {"F to 2 Mo": 6, "F to 3 Mo": 6}}, "known_errors": ["Against 9 binding energies of H, O and small molecules on Ru, Rh and Ir, derived from measurements, the mean absolute error was 0.33 eV (29% of the mean size) in rev-vdW-DF2, 0.49 (43%) in r²SCAN+rVV10, 0.33 (29%) in optB88-vdW and 0.29 (25%) in RPBE. In rev-vdW-DF2, all of them were too strong. RPBE's error is mostly that of NH₃ and two alkanes, which it binds too weakly or not at all. In rev-vdW-DF2, 7 differences between them of over 0.2 eV (0.61 on average) were 25% off, and 100% had the right sign. So rev-vdW-DF2 missed our pass mark (0.2 eV and 25%, with differences under 50% off and 85% right in sign). Trends between faces are barely tested. No measured case had a halogen, a precursor or a large ligand, or was on Mo or a compound.", "That check is of clean faces. Among spectators only two values were checked, water's binding among O on Ru and CO's barrier to burning among O on Rh (with 0.44 of a layer, against the measured 0.5), and the mean absolute error was 0.18 eV (20% of the mean size) in rev-vdW-DF2, 0.33 (37%) in r²SCAN+rVV10, 0.18 (21%) in optB88-vdW and 0.27 (30%) in RPBE. These are too few for a pass.", "A lower arrangement may exist. A fragment that is no step's reactant has seldom had such a start.", "Of 161 random states and tops on covered faces, a search twice as long from another seed found one lower by over 0.1 eV for 29 (18%), by 1.12 eV at most, and only a higher one for 25. It found one for 1 of the 2 that had none.", "In 14 random cases with no spin in the narrower cells, VASP's r²SCAN+rVV10 gave the saddles' heights over their two ends within 0.008 eV of this program's on average (1.0% of their mean size), and 0.04 eV at worst."], "search": "The learned potential PET-MAD relaxed 68 starts, and then 32 changes to the lowest. Some were set aside, as it broke up (2 starts). Another learned potential relaxed the lowest again. DFT relaxed 5 of the proposed structures.", "reaction": "CH4(g) + H2O(g) → CH3O* + 1.5 H2(g)", "its_energy_eV": {"covered": {"rev-vdW-DF2": -0.07, "r²SCAN+rVV10": -0.14, "optB88-vdW": -0.17, "RPBE": 1.08, "range": "1.25 eV, 342% of their mean size (0.10 eV without RPBE)", "signs": "differ, but only by RPBE's"}, "clean": {"rev-vdW-DF2": -0.82, "r²SCAN+rVV10": -0.89, "optB88-vdW": -0.92, "RPBE": -0.17}}, "rise_from_the_clean_face_eV": {"rev-vdW-DF2": 0.76, "r²SCAN+rVV10": 0.75, "optB88-vdW": 0.75, "RPBE": 1.25, "range": "0.50 eV, 57% of their mean size (0.01 eV without RPBE)", "signs": "agree"}, "in_rev-vdW-DF2": {"bonded": "O to 3 Mo", "bonded_on_the_clean_face": "O to 2 Mo", "bonds_to_the_slab_Å": {"O5–Mo(s)": [2.08, 2.16, 2.26]}, "own_bonds_Å": {"C1–H2": 1.1, "C1–H3": 1.1, "C1–H4": 1.1, "C1–O5": 1.46}, "bader_charge_e": -0.5, "bader_charges_e": {"C1": 0.42, "H2": 0.06, "H3": 0.06, "H4": 0.06, "O5": -1.11}, "work_function_eV": {"the_layer_alone": 5.55, "with_it": 5.34}, "wavenumbers_cm-1": "161 196 241 314 355 434 918 1122 1136 1410 1425 1432 2962 3051 3067", "to_the_nearest_spectators_Å": ["O5–F(l) 2.69", "C1–F(l) 2.79", "H2–F(l) 2.82"], "structure_Å": "C1 0.00 0.00 1.69; H2 0.22 -1.05 1.90; H3 -1.01 0.26 2.02; H4 0.74 0.65 2.17; O5 0.07 0.21 0.24; Mo(s) -1.04 -0.57 -1.56; Mo(s) 0.04 2.05 -0.71; Mo(s) 1.95 0.18 -0.83; F(l) 2.06 -1.61 0.30; F(l) 0.14 2.76 1.27; F(l) 0.16 -3.85 1.53"}, "run_times": ["a search for a fragment's layers with the learned potential PET-MAD (92 atoms): 2,393 s on 16 vCPUs (AMD EPYC).", "anneals by molecular dynamics, and relaxations with a learned potential, and not DFT (78 atoms): 131 s on one shared H100.", "relaxations with a learned potential, and not DFT, 2 runs (78 to 83 atoms): 1 to 2 s each on one shared H100.", "rev-vdW-DF2 relaxation of a slab in our DFT code, 9 runs (78 to 83 atoms): 77 to 283 s each on 16 vCPUs (AMD EPYC, Intel Xeon).", "rev-vdW-DF2 single point on a slab in our DFT code, with a search for lower electronic states, 3 runs (78 to 83 atoms): 23 to 538 s each on 16 vCPUs (AMD EPYC, Intel Xeon).", "a search for a fragment's poses with the learned potential PET-MAD (71 atoms): 129 s on 16 vCPUs (Intel Xeon).", "a search for a fragment's poses among spectators with the learned potential PET-MAD (83 atoms): 298 s on 16 vCPUs (AMD EPYC).", "r²SCAN+rVV10 single point on a slab in our DFT code, with a search for lower electronic states, 2 runs (78 to 83 atoms): 198 to 262 s each on 16 vCPUs (AMD EPYC, Intel Xeon).", "optB88-vdW single point on a slab in our DFT code, with a search for lower electronic states, 2 runs (78 to 83 atoms): 85 to 143 s each on 16 vCPUs (AMD EPYC, Intel Xeon).", "RPBE single point on a slab in our DFT code, with a search for lower electronic states, 2 runs (78 to 83 atoms): 42 to 56 s each on 16 vCPUs (AMD EPYC).", "rev-vdW-DF2 force constants of an adsorbate by finite differences in our DFT code (83 atoms): 1,669 s on 16 vCPUs (Intel Xeon)."]}